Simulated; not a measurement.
{"formula": "Hf2TiS6", "space_group": "C2/m", "property": "point defect", "of": {"defect": "Nb on Hf's site"}, "method": {"name": "HSE06 supercell at one k-point, with the atoms held where r²SCAN+rVV10 left them after a search in PBEsol, and corrected for its size", "program": "VASP 6.6.1, with our DFT code for the band gap and the permittivities, and pydefect 0.10.1 for the correction"}, "notes": ["Charges from +1 to −1 were calculated, in a supercell of 54 atoms whose images lie 10.7 Å apart. There, at one mean-value k-point, away from Γ, VASP relaxed ten defect structures with PBEsol, and then, with r²SCAN+rVV10, the best at each charge that the defect held. A relaxation stops, often at its first step in the second functional, once it is predicted to gain under 4 meV more in the first or 8 meV in the second, and that gain is counted. One that runs out of steps may have up to 50 meV left. The size correction (after Kumagai and Oba) uses a static permittivity of 6 to over 200 by axis.", "Where Nb has a partly filled d or f shell, its levels are less sure, since its structures and spins come from semilocal functionals, and a hybrid too can misplace such a shell.", "Only the nearest neighbours are listed, so longer bonds may be left out."], "caution": "The crystal's structure or ground state is in some doubt; see the notes after the results.", "structure": {"cell": {"a": 13.21, "b": 3.564, "c": 8.495, "beta": 105.65}, "sites": [["Hf", "4i", 0.3342, 0, 0.6719], ["Ti", "2a", 0, 0, 0], ["S", "4i", 0.0262, 0, 0.2949], ["S", "4i", 0.306, 0, 0.3623], ["S", "4i", 0.3689, 0, 0.9778]], "relaxed_in": "r²SCAN+rVV10", "starting_structure": "a calculated one from the Alexandria database"}, "values": {"host_band_gap_eV": 1.31, "stable_charges": [1, 0], "transition_levels": [{"charges": "+1/0", "above_valence_band_eV": 0.83, "below_conduction_band_eV": 0.48}]}, "ground_state": {"method": "r²SCAN+rVV10", "program": "our DFT code", "energy_above_hull_meV_per_atom": 14, "magnetic_order": "none"}, "notes_on_the_results": {"notes": ["VASP then ran HSE06 on four of the defect's structures and on the perfect cell, with the atoms held. Those are the states that were stable in r²SCAN or might become so, with any other spin that lay lowest in PBEsol but that neither of the two could hold, and the hybrid hasn't tested any other charge. The valence-band top is the perfect cell's highest level, moved by r²SCAN's step from its k-point to the true top, and the gap of 1.3 eV is HSE06's by our DFT code. These values leave out spin–orbit coupling, which hardly changes the ground state's gap.", "As the Fermi level rises through the gap, the defect's charge goes from +1 to 0. (+1/0) lies 0.83 eV above the valence-band top and 0.48 eV below the conduction-band bottom. No negative state was found to be stable in the gap (though the crossing (0/−1) lies only 0.19 eV inside the conduction band).", "Counting from the valence-band top, the study from r²SCAN+rVV10's energies, in the same gap, has (+1/0) at 0.87 eV; (0/−1) at 1.18 eV.", "At a charge of +1, it has 6 S at 2.43 to 2.54 Å, where Hf had 6 S at 2.51 to 2.56 Å. At a charge of 0, with one unpaired electron and 84% of the atoms' spin on one Nb and one Ti, it has 6 S at 2.42 to 2.60 Å, where Hf had 6 S at 2.51 to 2.56 Å.", "The remaining notes are on the crystal's structure and ground state.", "At its size, the gap in r²SCAN+rVV10 is typically 20 to 40% too narrow, by our tests, and can be under half the real one."], "on_the_method": {"known_error": "Twenty donors' levels were 0.13 eV from measured ones on average, but the eight deeper than 0.1 eV were 0.3 off and the worst 1.2."}}, "run_times": {"this_property": ["Our DFT code, r²SCAN single point, 2 runs (9 atoms): 7 s (60 k-points) and 16 s (225 k-points) on 4 vCPUs (AMD EPYC).", "Our DFT code, r²SCAN single point with band energies (9 atoms, 120 k-points, bands at 206 k-points): 10 s on 16 vCPUs (AMD EPYC).", "Our DFT code, r²SCAN single point with band energies (9 atoms, 120 k-points, bands at 52 k-points): 15 s on 4 vCPUs (AMD EPYC).", "Our DFT code, HSE06 single point with band energies (9 atoms, 96 k-points, bands at 8 k-points): 60 min on 16 vCPUs (AMD EPYC).", "Our DFT code, r²SCAN single point with band energies (9 atoms, 135 k-points, bands at 4 k-points): 9 s on 4 vCPUs (AMD EPYC).", "Our DFT code, r²SCAN DFPT Γ-point phonons, permittivity and Born charges with their ground state (9 atoms, 225 k-points, further k-points of its own for the field's response): 67 s on 16 vCPUs (AMD EPYC).", "Our DFT code, r²SCAN DFPT Γ-point phonons with their ground state (9 atoms, 960 k-points): 1.7 min on 16 vCPUs (AMD EPYC).", "pydefect, finite-size charge corrections, 18 runs: 2 to 4 s each on 4 vCPUs (Intel Xeon), summing to 51 s.", "Its runs, timed or not, include those on the perfect crystal, and the semilocal search for the defect's structures."]}}